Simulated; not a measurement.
{"formula": "Y2Pd6Ge", "space_group": "P-3m1", "property": "electric field gradients and quadrupole couplings", "method": {"name": "r²SCAN", "program": "our DFT code", "known_error": "In our tests on 74 crystals, 83 quadrupole couplings of various elements lay typically 10% from the measured ones, and within 25% four times in five, though small ones can be far off."}, "notes": ["The gradients are for atoms at rest. Vzz is the tensor's principal value of largest size. A coupling is the size of eQVzz/h, for the isotope's tabulated quadrupole moment Q (Stone, IAEA, INDC(NDS)-0833, 2021).", "The gradient at Pd is what is left of large parts that cancel. In our repeats of gradients over 0.3 × 10²¹ V/m² that passed our other checks, our DFT code's and VASP's sizes differed by over a quarter at 3 of 36 sites of Pd and 12 of 55 of Pt."], "caution": "Some of these results are doubtful; see the notes after them.", "structure": {"cell": {"a": 5.678, "c": 5.728}, "sites": [["Y", "2d", "1/3", "2/3", 0.1762], ["Pd", "6i", 0.1731, 0.8269, 0.6925], ["Ge", "1a", 0, 0, 0]], "relaxed_in": "r²SCAN", "starting_structure": "a calculated one from the Alexandria database"}, "values": {"sites": {"Y": {"Vzz_1e21_V_per_m2": 0.07, "asymmetry": 0.0}, "Pd": {"Vzz_1e21_V_per_m2": -9.05, "asymmetry": 0.34, "isotope": "105Pd", "quadrupole_coupling_size_MHz": 144, "highest_NQR_line_MHz": 42.4}, "Ge": {"Vzz_1e21_V_per_m2": -8.47, "asymmetry": 0.0, "Vzz_axis": "along c", "isotope": "73Ge", "quadrupole_coupling_size_MHz": 40.2, "highest_NQR_line_MHz": 6.69}}}, "ground_state": {"method": "r²SCAN", "program": "our DFT code", "energy_above_hull_meV_per_atom": 35, "magnetic_order": "none"}, "notes_on_the_results": {"notes": ["By Löwdin's projections, Ge's p orbital along the axis of Vzz holds 1.04 electrons, and the two across it 0.93 each on average. These counts move charge from anions to cations, so they compare only between sites with like neighbours, and to about 0.03 electron. In our tests an imbalance of under 0.2 electron followed the gradient poorly.", "At Y and Pd, a coarser mesh of k-points may change the gradient by up to a quarter, or by 0.04 × 10²¹ V/m² where it is small."]}, "run_times": {"this_property": ["Our DFT code, r²SCAN single point with electric field gradients, 2 runs (9 atoms): 9 s (11×11×11 k-mesh) and 19 s (3,150 k-points) on 16 vCPUs (AMD EPYC).", "Our DFT code, r²SCAN single point (9 atoms, 675 k-points): 26 s on 4 vCPUs (AMD EPYC).", "Together these used 9.2 vCPU-minutes."]}}